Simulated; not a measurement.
{"series": "Fluorite oxides with 1 Be on cation sites and 1 anion vacancy, in a cell of 32 formula units, as a (111) film at 0% strain", "what_changes": "the host", "about": "These values are gathered from the members' own records, and the series may have further members that aren't given here. A pair of members is compared in the methods that have both. The methods disagree on it if two put it in opposite orders, each by more than any stated margin, and it's otherwise too close to tell if one is within that margin. Signs are counted likewise. A percentage is null where the mean size is within the margin. Agreement between methods doesn't show that they're right.", "quantities": [{"quantity": "the monoclinic (P2₁/c) phase's energy over that of the polar phase in the film's named orientation, in meV per formula unit"}, {"quantity": "the tetragonal (P4₂/nmc) phase's energy over that of the polar phase in the film's named orientation, in meV per formula unit"}, {"quantity": "the best-oriented polar phase's energy over that of the polar phase in the film's named orientation, in meV per formula unit"}, {"quantity": "the polar phase's gap, in eV", "methods_and_checks": ["DFT, from structures that the learned potential PET-MAD proposed. Each semilocal functional has its own relaxations, and any other method is a single point on those of r²SCAN+rVV10. A film is a bulk cell, strained from its own composition's stress-free polar phase. The gap counts a defect's level. The nearest checks against measurements follow. The HSE06 gap, against a film of Hf0.5Zr0.5O2: 6% too high on 1 value (mark 10%). This met our marks."], "members": [{"member": "Hf0.5Zr0.5O2", "r²SCAN+rVV10": 4.25, "r²SCAN": 4.32, "PBEsol": 3.84, "LDA": 3.8, "HSE06": 5.43}, {"member": "HfO2", "r²SCAN+rVV10": 4.21, "r²SCAN": 4.31, "PBEsol": 3.78, "LDA": 3.71, "HSE06": 5.4}, {"member": "ZrO2", "r²SCAN+rVV10": 4.0, "r²SCAN": 4.07, "PBEsol": 3.62, "LDA": 3.63, "HSE06": 5.14}], "agreement": {"margin": 0.03, "all methods": {"on_each_member's_sign": {"agree": 3, "disagree": 0}, "on_each_pair's_order": {"agree": 2, "disagree": 0, "too_close_to_tell": 1}}, "r²SCAN against r²SCAN+rVV10": {"on_each_member's_sign": {"agree": 3, "disagree": 0}, "on_each_pair's_order": {"agree": 2, "disagree": 0, "too_close_to_tell": 1}, "mean_difference": 0.08, "mean_absolute_difference_as_percent_of_the_mean_size": 1.9, "mean_absolute_difference_in_changes_between_members_as_percent_of_their_mean_size": 12.0}, "PBEsol against r²SCAN+rVV10": {"on_each_member's_sign": {"agree": 3, "disagree": 0}, "on_each_pair's_order": {"agree": 3, "disagree": 0}, "mean_difference": -0.407, "mean_absolute_difference_as_percent_of_the_mean_size": 9.8, "mean_absolute_difference_in_changes_between_members_as_percent_of_their_mean_size": 20.0}, "LDA against r²SCAN+rVV10": {"on_each_member's_sign": {"agree": 3, "disagree": 0}, "on_each_pair's_order": {"agree": 3, "disagree": 0}, "mean_difference": -0.44, "mean_absolute_difference_as_percent_of_the_mean_size": 10.6, "mean_absolute_difference_in_changes_between_members_as_percent_of_their_mean_size": 52.0}, "HSE06 against r²SCAN+rVV10": {"on_each_member's_sign": {"agree": 3, "disagree": 0}, "on_each_pair's_order": {"agree": 2, "disagree": 0, "too_close_to_tell": 1}, "mean_difference": 1.17, "mean_absolute_difference_as_percent_of_the_mean_size": 28.2, "mean_absolute_difference_in_changes_between_members_as_percent_of_their_mean_size": 20.0}}}, {"quantity": "the barrier to uniform reversal by the tetragonal structure, in meV per formula unit"}, {"quantity": "the barrier to uniform reversal across the cation planes, in meV per formula unit"}, {"quantity": "the barrier on the lowest free path found, in meV per formula unit"}, {"quantity": "the polarisation that reverses by the tetragonal structure, in μC/cm²", "methods_and_checks": ["DFT, from structures that the learned potential PET-MAD proposed. Each semilocal functional has its own relaxations, and any other method is a single point on those of r²SCAN+rVV10. A film is a bulk cell, strained from its own composition's stress-free polar phase. The nearest checks against measurements follow, for r²SCAN+rVV10. The polarisation by the tetragonal route, against spontaneous ones inferred from Y-doped HfO2 films: 12% off on 3 values (mark 20%). This met our marks. That polarisation, against √3 times the remanent one of (111) HfO2 films with Ce, Y or Zr: 2.1 times as large on 5 values (mark 20%); the changes are 46% off; 2 of 2 go the right way. This missed our marks. A remanent value counts only the part of a film that is polar and switches."], "members": [{"member": "Hf0.5Zr0.5O2", "r²SCAN+rVV10": 46.8, "r²SCAN": 44.9, "PBEsol": 47.3, "LDA": 49.1}, {"member": "HfO2", "r²SCAN+rVV10": 50.3, "r²SCAN": 48.2, "PBEsol": 50.6, "LDA": 53.2}, {"member": "ZrO2", "r²SCAN+rVV10": 49.3, "r²SCAN": 47.1, "PBEsol": 49.8, "LDA": 51.5}], "agreement": {"margin": 0.3, "all methods": {"on_each_member's_sign": {"agree": 3, "disagree": 0}, "on_each_pair's_order": {"agree": 3, "disagree": 0}}, "r²SCAN against r²SCAN+rVV10": {"on_each_member's_sign": {"agree": 3, "disagree": 0}, "on_each_pair's_order": {"agree": 3, "disagree": 0}, "mean_difference": -2.07, "mean_absolute_difference_as_percent_of_the_mean_size": 4.2, "mean_absolute_difference_in_changes_between_members_as_percent_of_their_mean_size": 8.6}, "PBEsol against r²SCAN+rVV10": {"on_each_member's_sign": {"agree": 3, "disagree": 0}, "on_each_pair's_order": {"agree": 3, "disagree": 0}, "mean_difference": 0.433, "mean_absolute_difference_as_percent_of_the_mean_size": 0.9, "mean_absolute_difference_in_changes_between_members_as_percent_of_their_mean_size": 5.7}, "LDA against r²SCAN+rVV10": {"on_each_member's_sign": {"agree": 3, "disagree": 0}, "on_each_pair's_order": {"agree": 3, "disagree": 0}, "mean_difference": 2.47, "mean_absolute_difference_as_percent_of_the_mean_size": 5.1, "mean_absolute_difference_in_changes_between_members_as_percent_of_their_mean_size": 20.0}}}, {"quantity": "the polarisation that reverses across the cation planes, in μC/cm²", "methods_and_checks": ["DFT, from structures that the learned potential PET-MAD proposed. Each semilocal functional has its own relaxations, and any other method is a single point on those of r²SCAN+rVV10. A film is a bulk cell, strained from its own composition's stress-free polar phase. The nearest checks against measurements follow, for r²SCAN+rVV10. The polarisation by the tetragonal route, against spontaneous ones inferred from Y-doped HfO2 films: 12% off on 3 values (mark 20%). This met our marks. That polarisation, against √3 times the remanent one of (111) HfO2 films with Ce, Y or Zr: 2.1 times as large on 5 values (mark 20%); the changes are 46% off; 2 of 2 go the right way. This missed our marks. A remanent value counts only the part of a film that is polar and switches."], "members": [{"member": "Hf0.5Zr0.5O2", "r²SCAN+rVV10": 71.3, "r²SCAN": 72.5, "PBEsol": 71.0, "LDA": 70.9}, {"member": "HfO2", "r²SCAN+rVV10": 70.2, "r²SCAN": 71.5, "PBEsol": 70.1, "LDA": 69.7}, {"member": "ZrO2", "r²SCAN+rVV10": 70.2, "r²SCAN": 71.8, "PBEsol": 70.5, "LDA": 70.8}], "agreement": {"margin": 0.3, "all methods": {"on_each_member's_sign": {"agree": 3, "disagree": 0}, "on_each_pair's_order": {"agree": 1, "disagree": 0, "too_close_to_tell": 2}}, "r²SCAN against r²SCAN+rVV10": {"on_each_member's_sign": {"agree": 3, "disagree": 0}, "on_each_pair's_order": {"agree": 2, "disagree": 0, "too_close_to_tell": 1}, "mean_difference": 1.37, "mean_absolute_difference_as_percent_of_the_mean_size": 1.9, "mean_absolute_difference_in_changes_between_members_as_percent_of_their_mean_size": 36.4}, "PBEsol against r²SCAN+rVV10": {"on_each_member's_sign": {"agree": 3, "disagree": 0}, "on_each_pair's_order": {"agree": 2, "disagree": 0, "too_close_to_tell": 1}, "mean_difference": -0.0333, "mean_absolute_difference_as_percent_of_the_mean_size": 0.3, "mean_absolute_difference_in_changes_between_members_as_percent_of_their_mean_size": 54.5}, "LDA against r²SCAN+rVV10": {"on_each_member's_sign": {"agree": 3, "disagree": 0}, "on_each_pair's_order": {"agree": 1, "disagree": 0, "too_close_to_tell": 2}, "mean_difference": -0.1, "mean_absolute_difference_as_percent_of_the_mean_size": 0.7, "mean_absolute_difference_in_changes_between_members_as_percent_of_their_mean_size": 100.0}}}]}